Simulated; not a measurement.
{"formula": "SrCaPdAl", "space_group": "R3m", "property": "optical response and colour of a metal", "method": {"name": "r²SCAN+rVV10", "program": "dft", "known_error": "In our tests on 21 metals, its reflectance near 633 nm missed the measured one by 4 percentage points in the median, but by 19 to 28 in copper, TiN and AuAl₂, and in an earlier test by 38 in VN."}, "notes": ["The spectrum is that of independent particles, without local fields or spin–orbit coupling. The free electrons' damping isn't calculated, but taken as 0.1 eV. The transitions between bands are smeared by 0.1 eV, and their lifetimes, which would smooth peaks and dips, are left out.", "A reflectance is a flat surface's at normal incidence, and the colour is that of its mirror reflection in daylight. They and ε are means over polarisations. The film is free-standing and has that mean ε, and the sunlight is AM1.5G. The sphere is far smaller than the wavelength, and a value for a range is a mean over photon energy.", "Local fields would change ε most for light polarised perpendicular to its layers.", "The lowest plasmon is taken as the first energy at which ε₁ rises through zero with an ε₂ under 2, or under 5 if that zero is sharp. The strongest peak of energy loss can lie far higher. Over 8 eV ε₁ often grazes zero, so the plasmon can be many eV wide, and another zero could have counted. Its energy hasn't been tested against measurement."], "values": {"unscreened_plasma_energy_of_free_electrons_eV": 4.44, "least_unscreened_plasma_energy_over_polarisations_eV": 3.81, "polarisation_of_plasmon_and_onset": "across c", "lowest_plasmon_eV": 8.63, "interband_onset_eV": null, "reflectance_percent": {"450 nm": 61, "550 nm": 61, "633 nm": 71, "650 nm": 71}, "permittivity_at_633_nm": {"ε1": -8.8, "ε2": 4.8}, "interband_ε2": {"0.5 eV": 66, "0.75 eV": 19, "1 eV": 12, "1.25 eV": 16, "1.5 eV": 9.8, "2 eV": 4.2, "3 eV": 2.2, "5 eV": 2.9}, "plasmonic_quality_−ε1/ε2_at_633_nm": 1.8, "colour_CIELAB": {"L*": 83, "a*": 4, "b*": 3, "C*": 5}, "sunlight_absorbed_by_an_opaque_piece_percent": 29, "daylight_through_a_10_nm_film_percent": 61, "width_of_hyperbolic_range_eV": 0.0, "absorption_of_a_small_sphere_in_water_um2_per_um3": {"400 to 700 nm": 61, "700 to 1350 nm": 7.7}, "mean_interband_ε2_from_800_to_2500_nm": 19}, "structure": {"cell": {"a": 4.327, "c": 23.382}, "sites": [["Sr", "3a", 0, 0, 0], ["Ca", "3a", 0, 0, 0.1778], ["Pd", "3a", 0, 0, 0.4278], ["Al", "3a", 0, 0, 0.7614]], "relaxed_in": "r²SCAN+rVV10", "starting_structure": "a calculated one from the Alexandria database"}, "ground_state": {"method": "r²SCAN+rVV10", "program": "dft", "energy_above_hull_meV_per_atom": 88, "magnetic_order": "none"}, "notes_on_the_results": {"notes": ["The free electrons' plasma energy is 4.44 eV (4.7 across c and 3.8 along c). The plasmon is given for light polarised across c, where the crystal conducts best. That polarisation's ε₁ first rises through zero at 4.33 eV, but with an ε₂ of 2.8 that is too damped to count as a plasmon. With such a loss a zero counts only if its width is under a fifth of its energy, and this one's width is more than that energy. The lowest zero that is sharp, or has little loss, is the plasmon at 8.63 eV. By axis, the lowest plasmons are: none under 8 eV (a zero at 4.33 eV is too damped) across c and 7.96 eV (a zero at 2.40 eV is too damped) along c.", "Up to 8 eV, the mean ε₂ of the transitions between bands has a local peak of 3.5 at 3.6 eV. For light polarised across c, the ε₂ of the transitions between bands is already over 1 at 0.3 eV, the lowest energy that is looked at, so no onset is given. A clear window, in which it stays under 1 just above the plasmon, is looked for only where the plasmon lies under 5 eV.", "At 633 nm, by axis, ε is −12 + 4.9i across c and −3.0 + 4.4i along c. Depending on the polarisation, it reflects 81% across c and 49% along c, a contrast of 32 points.", "Between 0.5 and 5 eV, a small sphere of it in water absorbs with its most prominent peak at 2.93 eV, where its cross-section for each volume is 150 μm² per μm³ and ε is −3.1 + 1.5i for the polarisation that absorbs most. The sphere's plasmon needs ε₁ near −3.5 and a small ε₂.", "From 4.41 eV to 6.07 eV, ε₁ is negative for one polarisation and positive for another, and that is the widest of several such stretches. But to count as hyperbolic it has to be larger in size than ε₂ in both, and no such range is 0.05 eV wide. Within that stretch it comes nearest at 4.98 eV, where ε is −0.84 + 2.8i across c and 0.97 + 3.3i along c."]}, "run_times": {"this_property": ["r²SCAN+rVV10 single point with independent-particle optics (4 atoms, 500 k-points, 71 bands, k·p interpolation between the k-points): 50 s on 4 vCPUs (AMD EPYC)."]}}